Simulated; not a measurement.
{"formula": "TiRhPtSn", "space_group": "I-4m2", "property": "orbital make-up of the electronic states", "method": {"name": "r²SCAN, with Löwdin's projections of the states", "program": "our DFT code", "known_error": "In our tests on 61 crystals, our DFT code and VASP agreed within 0.05 eV on a centre and 1 point on a share nine times in ten, but another choice of orbitals often changes a share by 10 to 60% of itself, and typically moves a centre by 0.1 eV, or by 0.3 for an early metal's d and 0.7 for a metal's p."}, "notes": ["Our DFT code projects the states on free atoms' orbitals, made orthogonal by Löwdin's method, and our own script averages over energy, so counts and shares are approximate.", "A shell's centre is the mean energy of the middle 80% of its filled states, over all its element's atoms, and its marks are the means around their 10% and 90% points. Its count includes its share of the bonds, so a formally empty shell has one too.", "Energies are from the Fermi level, and states are counted down to −12 eV, or −17 for Ti 3d, Sn 5s and Sn 5p. A shell may have gaps between its marks, so its centre is a mean and needn't be a level. Weight in a distant band can pull a mark far out, and the centre too.", "Densities of states are of both spins, and are converged to about 5%, except beside narrow peaks and in dips. Those at the Fermi level are averaged over about 0.1 eV, so beside a steep edge they take in its tail.", "The rest of the states lies in shells that aren't named, such as most elements' outer s, or in no orbital, as between the atoms. Most metals' empty p shells aren't projected on, so their neighbours' counts and shares take in part of that weight.", "These states are calculated without spin–orbit coupling, which would split Pt 5d and Sn 5p."], "caution": "The crystal's structure or ground state is in some doubt; see the notes after the results.", "structure": {"cell": {"a": 4.095, "c": 7.644}, "sites": [["Ti", "2a", 0, 0, 0], ["Rh", "2c", 0, 0.5, 0.25], ["Pt", "2d", 0, 0.5, 0.75], ["Sn", "2b", 0, 0, 0.5]], "relaxed_in": "r²SCAN", "starting_structure": "a calculated one from the Alexandria database"}, "values": {"filled_shells": {"Ti 3d": {"electrons_per_atom": 2.8, "centre_eV": -2.63, "lower_mark_eV": -5.8, "upper_mark_eV": -0.5}, "Rh 4d": {"electrons_per_atom": 8.4, "centre_eV": -3.12, "lower_mark_eV": -5.4, "upper_mark_eV": -1.6}, "Pt 5d": {"electrons_per_atom": 9.0, "centre_eV": -4.41, "lower_mark_eV": -6.0, "upper_mark_eV": -2.3}, "Sn 5s": {"electrons_per_atom": 1.3, "centre_eV": -9.15, "lower_mark_eV": -10.6, "upper_mark_eV": -3.6}, "Sn 5p": {"electrons_per_atom": 2.9, "centre_eV": -4.59, "lower_mark_eV": -6.9, "upper_mark_eV": -1.3}}, "states_at_the_fermi_level_per_eV_per_atom": 0.28, "mean_states_per_eV_per_atom_in_ranges_from_the_fermi_level": {"−1.5 to 0 eV": 0.38, "−0.3 to 0 eV": 0.25, "0 to 0.3 eV": 0.83, "0 to 1.5 eV": 1.08}, "shares_at_the_fermi_level_percent": {"Ti 3d": 40, "Rh 4d": 27, "Pt 5d": 15, "Sn 5p": 12, "Sn 5s": 1, "the rest": 6}, "states_at_the_fermi_level_per_eV_per_atom_of_its_element": {"Ti 3d": 0.45, "Rh 4d": 0.29, "Pt 5d": 0.16, "Sn 5s": 0.006, "Sn 5p": 0.13}}, "ground_state": {"method": "r²SCAN", "program": "our DFT code", "energy_above_hull_meV_per_atom": 108, "magnetic_order": "ferromagnetic"}, "notes_on_the_results": {"notes": ["Within 1.5 eV of the Fermi level the density of states, per eV and atom and averaged over about 0.1 eV, is highest (1.39) at +0.70 eV. Within 1.5 eV of the Fermi level it is lowest (0.23) at −0.10 eV.", "The remaining notes are on the crystal's structure and ground state.", "DFT often gives a metal weak moments that the real one lacks, so this one's may not be real."]}, "run_times": {"this_property": ["Our DFT code, r²SCAN single point with density of states (4 atoms, 10×10×10 k-mesh, 18×18×18 k-mesh for the density of states, spin-polarised): 31 s on 16 vCPUs (AMD EPYC)."]}}